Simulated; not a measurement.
{"title": "an adsorbed IrCl₂ taking Cl from the terrace, and leaving as IrCl₃, on Ir(111) with 4 Cl on the cell's terrace", "sort": "a metal adatom's uptake of a ligand, and its desorption", "process": "chemical etching, by neutral molecules or atoms in a vacuum, with no ions, light or solvent", "equation": "*IrCl₂ + *Cl → IrCl₃(g)", "notation": "A star marks an atom or group that is bound to the metal, and (g) one molecule in the gas. The adatom is written with every ligand that touches it, whether or not that also touches the terrace.", "surface": "Ir(111), with one Ir adatom as *IrCl₂, and 4 further Cl on the terrace in each cell (3.9 per nm²). A learned potential relaxed 240 arrangements, and DFT 3 of the lowest that have just those ligands on the adatom, a further Cl near it and a whole terrace. The lowest that kept those ligands and the terrace in DFT is used, and another form may be lower.", "series": [{"series": "A metal's adatom takes a ligand from the terrace and desorbs (the element that it takes: Cl; the atoms of that element that it already has: 2; its other ligands, which are O atoms: 0; the atoms of that element on the cell's terrace: 4)", "what_changes": "the metal and its face", "here": "Ir on Ir(111)"}, {"series": "A metal's adatom takes a ligand from the terrace and desorbs (the metal and its face: Ir on Ir(111); the atoms of that element that it already has: 2; its other ligands, which are O atoms: 0; the atoms of that element on the cell's terrace: 4)", "what_changes": "the element that it takes", "here": "Cl"}, {"series": "A metal's adatom takes a ligand from the terrace and desorbs (the metal and its face: Ir on Ir(111); the element that it takes: Cl; its other ligands, which are O atoms: 0; the atoms of that element on the cell's terrace: 4)", "what_changes": "the atoms of that element that it already has", "here": 2}, {"series": "A metal's adatom takes a ligand from the terrace and desorbs (the metal and its face: Ir on Ir(111); the element that it takes: Cl; the atoms of that element that it already has: 2; its other ligands, which are O atoms: 0)", "what_changes": "the atoms of that element on the cell's terrace", "here": 4}], "method": {"slab": "The slab was cut from the bulk crystal, with 4 atomic layers. The lowest 2 are held at the bulk's places. For this record DFT relaxed all but the 32 held atoms of the slab's 71 (Ir₆₅Cl₆), in a periodic cell of 10.84 by 10.84 Å at 120° (1.02 nm²) that is 25 Å high.", "dft": "Plane-wave PAW DFT in our DFT code, with a cutoff of 570 eV (around which the plane waves fade out), a 3×3 mesh of k-points shifted from Γ by 0.5 and 0.5 of a step, Gaussian smearing of 0.2 eV and a dipole correction. Each gas is one molecule in a box, at the same cutoff. Structures were converged on r²SCAN+rVV10's own forces, to 0.03 eV/Å unless a doubt says otherwise, by our optimiser, in which a learned potential only chooses the next point. Each energy is then a single point with a search for lower electronic states, magnetic ones included. The values in rev-vdW-DF2 and RPBE are such single points on r²SCAN+rVV10's structures, and not those methods' own minima or saddles. RPBE has no dispersion term, so can put a state that dispersion binds, as it does a large adsorbed molecule, far too high. VASP 6.6.1 repeated some of r²SCAN+rVV10's single points, with its own PAW datasets and a cutoff of 600 eV.", "search": "Paths were searched with the potential PET-MAD (PET-MAD-S 1.6, learned from r²SCAN without spin), with D3(BJ) added. From 4 choices of reacting atoms it relaxed 421 poses with the bonds half made, tried to climb from 18 of them to saddles, and drove the bonds from 40 other starts, and found 46 paths, repeats included. The choices were of these sorts: with Cl pulled along the terrace; with Cl pulled off the terrace. 6 of the lowest paths were then tried in DFT. Each saddle has a negative curvature in DFT, and was followed down on both sides. A lower path, or another reaction altogether, may exist. Beside those counts, a second search from 51 new starts, with another learned potential, offered DFT two further paths. A further search with the first potential set a terrace's Cl down all around the group, and pulled it in from 8 places where it came to rest. That gave no path, or none that looked clearly better, for DFT to follow. Lastly, a learned potential tried 259 hops, turns and uptakes, in search of a lower route, with any minima that the terrace's symmetry or an exchange of like atoms relates taken as one. DFT sized 2 routes, by a few steps of relaxation at new minima, and across the proposed modes of new saddles. The record gives the best that DFT then followed, with each saddle converged and followed down on both sides. Not every saddle's vibrations were calculated, and at those without, only a few directions were tested for a second negative curvature.", "zero_point_terms": "They are harmonic, from the vibrations of 9 atoms at and around the reacting bonds, with all the others held.", "warnings": "The optimiser's points go through the program's interface for dynamics, which can warn of a trajectory's energy whenever the search jumps to an unrelated structure. A real change of electronic state at a given structure shows against its single point, and is then listed as a doubt."}, "known_errors": ["This sort of step hasn't been checked against measurements. In a related check of 14 measured bonds of H, O, Cl and I atoms to metals, r²SCAN+rVV10 overbound by a mean 12% (28% in the four with a halogen), where RPBE erred by 5%.", "In 25 such steps whose site and path were searched again, from other seeds and harder, the barrier moved by a mean 0.09 eV (16%). It fell by 0.1 to 0.2 eV in four, and rose by 0.1 to 0.5 eV in six. ", "Energies are electronic ones, extrapolated to no smearing, with no zero-point, thermal or entropy terms and no spin–orbit coupling. They hold for this slab and coverage, and the slab's size wasn't varied for this case.", "The adatom stands for one that a step edge, an ion or earlier etching has supplied, and the cost of making it isn't included. Real metals often etch through a thicker reacted layer, or as dimers and trimers, which weren't calculated.", "In tests on other adsorbates, a slab of six planes bound them more strongly than this one, by a mean 0.11 eV in r²SCAN+rVV10 (5% for CO)."], "doubts": ["The leaving molecule has an open shell, for which semilocal DFT without spin–orbit coupling is less sure. That bears only on the energies to the gas.", "Some of these results are doubtful; see the notes after them."], "reacting_bonds": {"mechanism_searched": "The adatom binds one more Cl, which may also stay bound to the terrace. The path ends at the adsorbed IrCl₃, if that has a minimum, and the desorption is then given only as an energy.", "bonds_to_form": ["Ir65–Cl69"], "bonds_free_to_break_or_stay": ["Ir52–Cl69"]}, "outcome": "5 saddles were found on the path. The step's largest rise is from the surface before the step to the products apart. At the path's end the new ligand is on 1 terrace atom.", "values": [{"quantity": "barrier", "definition": "The energy of saddle 5 less that of the surface before the step. It's the path's largest rise from a minimum to a later saddle. Each method takes its own largest such value, among the sound states that it calculated, so in RPBE it's from the surface before the step to saddle 1.", "eV": {"r²SCAN+rVV10": 0.15, "rev-vdW-DF2": 0.09, "RPBE": 0.1}, "agreement": "The slab's 2 methods with dispersion span 0.06 eV, or 40% of r²SCAN+rVV10's value.", "zero_point_term_to_add_eV": {"r²SCAN+rVV10": -0.01}}, {"quantity": "reverse barrier", "definition": "The energy of saddle 5 less that of the path's end. It's the largest such rise on the way back from the path's end, from a minimum that has the new bond, and before any clearly lower one that lacks it. Each method takes its own largest such value, among the sound states that it calculated, so in RPBE it's from the path's end to saddle 1.", "eV": {"r²SCAN+rVV10": 0.14, "rev-vdW-DF2": 0.1, "RPBE": 0.18}, "agreement": "The slab's 2 methods with dispersion span 0.04 eV, or 29% of r²SCAN+rVV10's value.", "zero_point_term_to_add_eV": {"r²SCAN+rVV10": -0.03}}, {"quantity": "largest rise", "definition": "Each method's own largest rise from one state to a later one, between the reactants and the products, among the states that it calculated. In r²SCAN+rVV10 it's from the surface before the step to the products apart.", "eV": {"r²SCAN+rVV10": 4.54, "rev-vdW-DF2": 4.27, "RPBE": 2.49, "r²SCAN+rVV10 in VASP": 4.51}, "agreement": "The slab's 2 methods with dispersion span 0.27 eV, or 6% of r²SCAN+rVV10's value.", "zero_point_term_to_add_eV": {"r²SCAN+rVV10": -0.02}}, {"quantity": "reaction energy", "definition": "The energy of the products apart less that of the surface before the step. It's negative where the step releases energy. The surface after is the lowest of 3 relaxed forms.", "eV": {"r²SCAN+rVV10": 4.54, "rev-vdW-DF2": 4.26, "RPBE": 2.41, "r²SCAN+rVV10 in VASP": 4.51}, "agreement": "The slab's 2 methods with dispersion agree on the sign, and span 0.28 eV, or 6% of r²SCAN+rVV10's value. RPBE, without dispersion, has the same sign as r²SCAN+rVV10.", "zero_point_term_to_add_eV": {"r²SCAN+rVV10": -0.02}}, {"quantity": "reaction energy before anything leaves", "definition": "The energy of the path's end less that of the surface before the step. The path's end may not be the adsorbed product's lowest form.", "eV": {"r²SCAN+rVV10": 0.01, "rev-vdW-DF2": -0.01, "RPBE": -0.08}, "agreement": "The slab's 2 methods with dispersion lie on both sides of zero, and span 0.02 eV.", "zero_point_term_to_add_eV": {"r²SCAN+rVV10": 0.02}}, {"quantity": "desorption energy of what leaves", "definition": "The energy of the products apart less that of the path's end. It includes the surface's relaxation afterwards, and no barrier to it was searched for. The path's end may not be the adsorbed product's lowest form.", "eV": {"r²SCAN+rVV10": 4.52, "rev-vdW-DF2": 4.27, "RPBE": 2.49}, "agreement": "The slab's 2 methods with dispersion agree on the sign, and span 0.25 eV, or 6% of r²SCAN+rVV10's value. RPBE, without dispersion, has the same sign as r²SCAN+rVV10.", "zero_point_term_to_add_eV": {"r²SCAN+rVV10": -0.03}}, {"quantity": "reaction energy to the lowest adsorbed product found", "definition": "The energy of the lowest adsorbed product of a separate search, to which no path is given, less that of the surface before the step. In it the adatom is on 2 terrace atoms, and has Cl at 2.26 Å (clear of the terrace), Cl at 2.32 Å (on 1 terrace atom) and Cl at 2.32 Å (on 1 terrace atom).", "eV": {"r²SCAN+rVV10": -0.15, "rev-vdW-DF2": -0.1, "RPBE": -0.23, "r²SCAN+rVV10 in VASP": -0.15}, "agreement": "The slab's 2 methods with dispersion agree on the sign, and span 0.05 eV, or 33% of r²SCAN+rVV10's value. RPBE, without dispersion, has the same sign as r²SCAN+rVV10."}, {"quantity": "desorption energy from the lowest adsorbed product found", "definition": "The energy of the products apart less that of this adsorbed product. No barrier to it was searched for.", "eV": {"r²SCAN+rVV10": 4.68, "rev-vdW-DF2": 4.37, "RPBE": 2.63, "r²SCAN+rVV10 in VASP": 4.67}, "agreement": "The slab's 2 methods with dispersion agree on the sign, and span 0.31 eV, or 7% of r²SCAN+rVV10's value. RPBE, without dispersion, has the same sign as r²SCAN+rVV10."}], "rate_constants": {"about": "log₁₀ of rates in s⁻¹ over one saddle at one site, by harmonic transition-state theory. Each takes its method's energies, and r²SCAN+rVV10's quantum vibrations of the atoms that the zero-point terms cover, with those under 50 cm⁻¹ raised to that. The spread is that of the methods with dispersion. It isn't the whole error, since tunnelling, other paths, anharmonic motion and the other atoms' entropy are left out. None is given where a barrier is too low for the theory, or from a molecule that the method binds by under 3kT. They haven't been checked against measurements, and aren't rates of growth or etching.", "tables": [{"of": "From the surface before the step over saddle 5. The products lie above this saddle, so the whole step can be far slower.", "rates": [{"celsius": 25, "log10_per_second": {"r²SCAN+rVV10": 10.0, "rev-vdW-DF2": 11.0, "RPBE": null}, "spread_in_decades": 1.0}, {"celsius": 250, "log10_per_second": {"r²SCAN+rVV10": 11.1, "rev-vdW-DF2": 11.7, "RPBE": null}, "spread_in_decades": 0.6}, {"celsius": 600, "log10_per_second": {"r²SCAN+rVV10": 11.7, "rev-vdW-DF2": 12.0, "RPBE": null}, "spread_in_decades": 0.3}]}, {"of": "Backwards from the path's end over saddle 5.", "rates": [{"celsius": 25, "log10_per_second": {"r²SCAN+rVV10": 11.4, "rev-vdW-DF2": null, "RPBE": null}}]}]}, "notes": ["In the surface after the step the other adsorbed Cl atoms are in the lowest arrangement that was relaxed for this record, so the energies to the gas include their rearranging.", "In rev-vdW-DF2 the atoms' moments differ much from r²SCAN+rVV10's in saddle 3, saddle 4 and saddle 5.", "In RPBE the atoms' moments differ much from r²SCAN+rVV10's in saddle 4 and saddle 5."], "states": {"about": "All of these are r²SCAN+rVV10's, unless a key names another method. An atom's number is its place in the cell, and a bonded neighbour is any atom within about 1.3 times the sum of the covalent radii, which at a saddle can be a mere contact. Energies count from the surface before the step, with any arriving gas far away. An imaginary wavenumber is from DFT's curvature along a direction that the optimiser's model gave, so its size is a lower limit. Atoms' moments are Hirshfeld's. Where a molecule has no bound empty level, its LUMO is a state of its box. A d band's centre is taken from 10 eV below the Fermi level to 5 eV above. The dipole is the whole cell's, and is positive where its positive end is on top.", "in_order": [{"state": "the surface before the step", "is": "a minimum", "energy_eV": 0.0, "lengths_Å": {"Ir65–Cl69": 4.7, "Ir52–Cl69": 3.07}, "bonded_neighbours_Å": {"Ir52": "9 Ir at 2.64 to 2.73", "Ir65": "Cl66 2.20, Cl67 2.33, Ir57 2.52, Ir56 2.52, Ir53 2.74", "Cl69": "Ir63 2.45, Ir51 2.47"}, "bader_charges_e": {"Ir52": 0.04, "Ir65": 0.39, "Cl69": -0.38}, "work_function_eV": 5.4, "d_band_centres_from_the_fermi_level_eV": {"Ir52": -2.53, "Ir65": -2.11}, "dipole_e_Å": 0.14}, {"state": "the path's start", "is": "a minimum", "energy_eV": 0.0, "lengths_Å": {"Ir65–Cl69": 4.7, "Ir52–Cl69": 3.07}}, {"state": "saddle 1", "is": "a saddle", "energy_eV": 0.08, "lengths_Å": {"Ir65–Cl69": 4.26, "Ir52–Cl69": 2.53}, "angles_deg": {"Ir52–Cl69–Ir65": 64}, "imaginary_wavenumber_per_cm": 34, "bonded_neighbours_Å": {"Ir52": "Cl69 2.53, 9 Ir at 2.66 to 2.74", "Ir65": "Cl66 2.20, Cl67 2.33, Ir56 2.52, Ir57 2.53, Ir53 2.74", "Cl69": "Ir63 2.49, Ir52 2.53, Ir51 2.63"}, "bader_charges_e": {"Ir52": 0.08, "Ir65": 0.39, "Cl69": -0.37}, "work_function_eV": 5.38, "dipole_e_Å": 0.15}, {"state": "intermediate 1", "is": "a minimum", "energy_eV": 0.03, "lengths_Å": {"Ir65–Cl69": 4.41, "Ir52–Cl69": 2.46}, "other_bonds_since_the_reactants": "Ir61–Cl71 formed, and Ir51–Cl69 and Ir61–Cl68 parted"}, {"state": "saddle 2", "is": "a saddle", "energy_eV": 0.06, "lengths_Å": {"Ir65–Cl69": 4.5, "Ir52–Cl69": 2.46}, "angles_deg": {"Ir52–Cl69–Ir65": 61}, "imaginary_wavenumber_per_cm": 17, "bonded_neighbours_Å": {"Ir52": "Cl69 2.46, 9 Ir at 2.65 to 2.74", "Ir65": "Cl66 2.21, Cl67 2.35, Ir57 2.45, Ir56 2.45, Ir53 2.77", "Cl69": "Ir63 2.44, Ir52 2.46"}, "bader_charges_e": {"Ir52": 0.1, "Ir65": 0.45, "Cl69": -0.37}, "moments_muB": {"cell": 0.91, "Ir52": 0.0, "Ir65": 0.25, "Cl69": 0.0}, "work_function_eV": 5.56, "dipole_e_Å": 0.05, "other_bonds_since_the_reactants": "Ir61–Cl71 formed, and Ir51–Cl69 and Ir61–Cl68 parted"}, {"state": "intermediate 2", "is": "a minimum", "energy_eV": 0.05, "lengths_Å": {"Ir65–Cl69": 4.57, "Ir52–Cl69": 2.47}, "other_bonds_since_the_reactants": "Ir61–Cl71 formed, and Ir51–Cl69 and Ir61–Cl68 parted"}, {"state": "saddle 3", "is": "a saddle", "energy_eV": 0.03, "lengths_Å": {"Ir65–Cl69": 4.45, "Ir52–Cl69": 2.47}, "angles_deg": {"Ir52–Cl69–Ir65": 60}, "imaginary_wavenumber_per_cm": 36, "bonded_neighbours_Å": {"Ir52": "Cl69 2.47, 9 Ir at 2.65 to 2.74", "Ir65": "Cl66 2.22, Cl67 2.41, Ir56 2.44, Ir57 2.44, Ir53 2.68", "Cl69": "Ir63 2.44, Ir52 2.47"}, "bader_charges_e": {"Ir52": 0.1, "Ir65": 0.46, "Cl69": -0.37}, "moments_muB": {"cell": 1.29, "Ir52": 0.0, "Ir65": 0.56, "Cl69": 0.0}, "work_function_eV": 5.65, "dipole_e_Å": -0.01, "other_bonds_since_the_reactants": "Ir61–Cl71 formed, and Ir51–Cl69 and Ir61–Cl68 parted"}, {"state": "intermediate 3", "is": "a minimum", "energy_eV": 0.0, "lengths_Å": {"Ir65–Cl69": 4.35, "Ir52–Cl69": 2.47}, "other_bonds_since_the_reactants": "Ir61–Cl71 formed, and Ir51–Cl69 and Ir61–Cl68 parted"}, {"state": "saddle 4", "is": "a saddle", "energy_eV": 0.14, "lengths_Å": {"Ir65–Cl69": 3.57, "Ir52–Cl69": 2.34}, "angles_deg": {"Ir52–Cl69–Ir65": 76}, "imaginary_wavenumber_per_cm": 29, "bonded_neighbours_Å": {"Ir52": "Cl69 2.34, 9 Ir at 2.66 to 2.75", "Ir65": "Cl66 2.21, Cl67 2.75, Ir57 2.46, Ir53 2.46, Ir56 2.50", "Cl69": "Ir52 2.34"}, "bader_charges_e": {"Ir52": 0.16, "Ir65": 0.4, "Cl69": -0.41}, "moments_muB": {"cell": 0.79, "Ir52": 0.01, "Ir65": 0.49, "Cl69": 0.0}, "work_function_eV": 5.88, "dipole_e_Å": -0.14, "other_bonds_since_the_reactants": "Ir61–Cl71 formed, and Ir51–Cl69, Ir61–Cl68 and Ir63–Cl69 parted"}, {"state": "intermediate 4", "is": "a minimum", "energy_eV": 0.14, "lengths_Å": {"Ir65–Cl69": 3.38, "Ir52–Cl69": 2.33}, "other_bonds_since_the_reactants": "Ir61–Cl71 formed, and Ir51–Cl69, Ir61–Cl68 and Ir63–Cl69 parted"}, {"state": "saddle 5", "is": "a saddle", "energy_eV": 0.15, "lengths_Å": {"Ir65–Cl69": 2.73, "Ir52–Cl69": 2.37}, "angles_deg": {"Ir52–Cl69–Ir65": 91}, "imaginary_wavenumber_per_cm": 31, "bonded_neighbours_Å": {"Ir52": "Cl69 2.37, 9 Ir at 2.66 to 2.74", "Ir65": "Cl66 2.23, Cl69 2.73, Cl67 2.77, Ir53 2.47, Ir57 2.48, Ir56 2.53", "Cl69": "Ir52 2.37, Ir65 2.73"}, "bader_charges_e": {"Ir52": 0.14, "Ir65": 0.47, "Cl69": -0.38}, "moments_muB": {"cell": 0.93, "Ir52": 0.01, "Ir65": 0.56, "Cl69": 0.04}, "work_function_eV": 5.91, "dipole_e_Å": -0.15, "other_bonds_since_the_reactants": "Ir61–Cl71 formed, and Ir51–Cl69, Ir61–Cl68 and Ir63–Cl69 parted"}, {"state": "the path's end", "is": "a minimum", "energy_eV": 0.01, "lengths_Å": {"Ir65–Cl69": 2.36, "Ir52–Cl69": 2.41}, "bonded_neighbours_Å": {"Ir52": "Cl69 2.41, 9 Ir at 2.68 to 2.74", "Ir65": "Cl66 2.27, Cl69 2.36, Cl67 2.37, Ir56 2.50, Ir53 2.70, Ir57 2.71", "Cl69": "Ir65 2.36, Ir52 2.41"}, "bader_charges_e": {"Ir52": 0.11, "Ir65": 0.54, "Cl69": -0.33}, "work_function_eV": 5.85, "dipole_e_Å": -0.12, "other_bonds_since_the_reactants": "Ir61–Cl71 formed, and Ir51–Cl69, Ir61–Cl68 and Ir63–Cl69 parted"}, {"state": "the surface after the step", "is": "a minimum", "bonded_neighbours_Å": {"Ir52": "Cl70 2.50, 9 Ir at 2.64 to 2.81"}, "bader_charges_e": {"Ir52": 0.05}, "work_function_eV": 5.15, "dipole_e_Å": 0.28}, {"state": "the leaving gas", "is": "a molecule of IrCl₃", "lengths_Å": {"Ir65–Cl69": 2.18}, "bonded_neighbours_Å": {"Ir65": "Cl69 2.18, Cl66 2.18, Cl67 2.18", "Cl69": "Ir65 2.18"}, "bader_charges_e": {"Ir65": 0.94, "Cl69": -0.27}, "moments_muB": {"molecule": 2.0, "Ir65": 1.25, "Cl66": 0.29, "Cl67": 0.29, "Cl69": 0.16}, "homo_lumo_gap_eV": {"r²SCAN+rVV10": 1.03}}]}, "structures": {"about": "Positions in Å of the reacting groups and the atoms that hold them, with the vacuum along +z. The minima and saddles are r²SCAN+rVV10's. The slab is periodic in its plane, so two bonded atoms may be printed a cell apart.", "the path's start": "Ir51 2.70 1.60 12.59; Ir52 1.36 3.93 12.52; Ir53 2.74 6.26 12.62; Ir56 4.04 3.91 12.61; Ir57 5.39 6.29 12.58; Ir60 6.77 3.92 12.62; Ir63 0.00 1.57 12.61; Ir65 4.33 5.35 14.66; Cl66 2.71 6.27 15.84; Cl67 6.35 4.24 15.00; Cl69 1.35 1.72 14.65", "saddle 1": "Ir51 2.71 1.60 12.55; Ir52 1.36 3.90 12.56; Ir53 2.74 6.26 12.63; Ir56 4.05 3.92 12.59; Ir57 5.40 6.29 12.59; Ir60 6.77 3.92 12.61; Ir63 -0.01 1.56 12.60; Ir65 4.31 5.33 14.66; Cl66 2.62 6.20 15.78; Cl67 6.34 4.24 15.00; Cl69 1.24 2.39 14.58", "saddle 2": "Ir51 2.73 1.58 12.51; Ir52 1.35 3.89 12.59; Ir53 2.74 6.25 12.65; Ir56 4.00 3.87 12.59; Ir57 5.41 6.36 12.60; Ir60 6.75 3.92 12.65; Ir63 0.00 1.56 12.62; Ir65 4.47 5.24 14.56; Cl66 3.18 5.94 16.21; Cl67 6.46 4.10 15.08; Cl69 0.78 2.66 14.65", "saddle 3": "Ir51 2.74 1.59 12.51; Ir52 1.35 3.89 12.60; Ir53 2.73 6.26 12.66; Ir56 4.00 3.88 12.60; Ir57 5.41 6.35 12.62; Ir60 6.76 3.92 12.64; Ir63 0.00 1.56 12.62; Ir65 4.37 5.29 14.55; Cl66 3.39 5.75 16.50; Cl67 6.42 4.12 15.04; Cl69 0.79 2.65 14.65", "saddle 4": "Ir51 2.72 1.60 12.53; Ir52 1.35 3.88 12.61; Ir53 2.70 6.27 12.70; Ir56 4.05 3.89 12.62; Ir57 5.44 6.30 12.63; Ir60 6.76 3.91 12.63; Ir63 -0.01 1.54 12.56; Ir65 4.13 5.49 14.54; Cl66 3.89 5.82 16.71; Cl67 6.46 4.09 14.97; Cl69 1.34 3.28 14.87", "saddle 5": "Ir51 2.71 1.60 12.53; Ir52 1.37 3.90 12.65; Ir53 2.70 6.30 12.64; Ir56 4.07 3.87 12.59; Ir57 5.42 6.29 12.64; Ir60 6.76 3.92 12.64; Ir63 0.00 1.56 12.56; Ir65 4.05 5.48 14.54; Cl66 4.06 6.03 16.70; Cl67 6.41 4.10 14.97; Cl69 1.78 4.02 14.98", "the path's end": "Ir51 2.70 1.60 12.53; Ir52 1.37 3.92 12.64; Ir53 2.75 6.29 12.61; Ir56 4.06 3.88 12.56; Ir57 5.37 6.28 12.61; Ir60 6.76 3.94 12.62; Ir63 0.00 1.57 12.57; Ir65 4.06 5.17 14.70; Cl66 4.07 5.30 16.96; Cl67 6.31 4.46 14.93; Cl69 1.83 4.44 14.94"}, "notes_on_the_results": {"doubts": ["The single point of saddle 3 has a force of 0.43 eV/Å, where the run that made its structure had 0.03. That run had no spin, and the single point has moments.", "The single point of intermediate 3 has a force of 0.20 eV/Å, where the run that made its structure had 0.03. That run had no spin, and the single point has moments.", "The single point of saddle 4 has a force of 0.20 eV/Å, where the run that made its structure had 0.01. That run had no spin, and the single point has moments.", "The single point of intermediate 4 has a force of 0.17 eV/Å, where the run that made its structure had 0.01. That run had no spin, and the single point has moments.", "The single point of saddle 5 has a force of 0.17 eV/Å, where the run that made its structure had 0.01. That run had no spin, and the single point has moments."]}, "run_times": ["search for an adatom's site with the learned potential PET-MAD and D3(BJ), 2 runs (71 atoms): 459 to 784 s each on 16 vCPUs (AMD EPYC, Intel Xeon).", "r²SCAN+rVV10 relaxation in our DFT code, with the learned potential PET-MAD choosing the steps, 13 runs (67 to 71 atoms): 105 to 944 s each on 16 vCPUs (AMD EPYC, AMD EPYC 9755, Intel Xeon).", "r²SCAN+rVV10 single point in our DFT code, with a search for lower electronic states, 26 runs (67 to 71 atoms): 771 to 3,725 s each on 16 vCPUs (AMD EPYC, AMD EPYC 9755, Intel Xeon, Intel Xeon 6975P-C).", "r²SCAN+rVV10 relaxations of a molecule in our DFT code, from several shapes and spins (4 atoms): 1,410 s on 8 vCPUs (AMD EPYC).", "starts for a second search with the learned potential PET-MAD and D3(BJ), 2 runs (71 atoms): 197 to 247 s each on 8 vCPUs (AMD EPYC).", "searches for saddles and their ends with a learned potential, and not DFT, 7 runs (71 atoms): 23 to 77 s each on one shared H100.", "single points on a second search's paths with the learned potential PET-MAD and D3(BJ), 2 runs (71 atoms): 52 to 56 s each on 4 vCPUs (Intel Xeon).", "search for the step's paths with the learned potential PET-MAD and D3(BJ), 2 runs (71 atoms): 1,204 to 1,502 s each on 16 vCPUs (AMD EPYC).", "r²SCAN+rVV10 search for saddles and their ends in our DFT code, with the learned potential PET-MAD choosing the steps, 2 runs (71 atoms): 4,338 to 8,638 s each on 16 vCPUs (AMD EPYC, AMD EPYC 9755).", "relaxations with the learned potential PET-MAD and D3(BJ) (67 atoms): 236 s on 8 vCPUs (Intel Xeon).", "r²SCAN+rVV10 relaxation of a molecule in our DFT code, with the learned potential PET-MAD choosing the steps, 2 runs (4 atoms): 129 to 189 s each on 8 vCPUs (AMD EPYC, Intel Xeon).", "r²SCAN+rVV10 single point of a molecule in our DFT code, with a search for lower electronic states, 2 runs (4 atoms): 48 to 160 s each on 8 vCPUs (AMD EPYC, Intel Xeon).", "rev-vdW-DF2 single point of a molecule in our DFT code, with a search for lower electronic states (4 atoms): 61 s on 8 vCPUs (AMD EPYC).", "RPBE single point of a molecule in our DFT code, with a search for lower electronic states (4 atoms): 26 s on 8 vCPUs (Intel Xeon).", "rev-vdW-DF2 single point in our DFT code, with a search for lower electronic states, 2 runs (71 atoms): 329 to 345 s each on 16 vCPUs (AMD EPYC).", "RPBE single point in our DFT code, with a search for lower electronic states, 2 runs (71 atoms): 354 to 481 s each on 16 vCPUs (AMD EPYC, Intel Xeon).", "rev-vdW-DF2 single points on 4 structures in our DFT code, with a search for lower electronic states (71 atoms): 3,336 s on 16 vCPUs (Intel Xeon).", "RPBE single points on 4 structures in our DFT code, with a search for lower electronic states (71 atoms): 1,119 s on 16 vCPUs (AMD EPYC).", "r²SCAN+rVV10 force constants by finite differences in our DFT code, 7 runs (67 to 71 atoms): 1,015 to 3,300 s each on 16 vCPUs (AMD EPYC, AMD EPYC 9755, Intel Xeon, Intel Xeon 6975P-C).", "r²SCAN+rVV10 force constants by finite differences in our DFT code (4 atoms): 291 s on 8 vCPUs (Intel Xeon).", "search for paths from an adatom's other sides with the learned potential PET-MAD and D3(BJ) (71 atoms): 865 s on 16 vCPUs (Intel Xeon).", "relaxations with a learned potential, and not DFT (71 atoms): 1 s on one shared H100.", "r²SCAN+rVV10 rough relaxation of a proposed saddle across its mode in our DFT code, with the learned potential PET-MAD choosing the steps, 7 runs (71 atoms): 81 to 529 s each on 16 vCPUs (AMD EPYC, AMD EPYC 9755, Intel Xeon).", "r²SCAN+rVV10 rough relaxation of a proposed minimum in our DFT code, with the learned potential PET-MAD choosing the steps, 5 runs (71 atoms): 78 to 204 s each on 16 vCPUs (AMD EPYC, AMD EPYC 9755).", "rev-vdW-DF2 single points on 6 structures in our DFT code, with a search for lower electronic states (71 atoms): 2,253 s on 32 vCPUs (AMD EPYC 9755).", "RPBE single points on 6 structures in our DFT code, with a search for lower electronic states (71 atoms): 1,626 s on 32 vCPUs (Intel Xeon 6975P-C)."]}